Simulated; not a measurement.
{"formula": "Zr(NH3)F4", "space_group": "P-1", "property": "electric field gradients and quadrupole couplings", "method": {"name": "r²SCAN+rVV10", "program": "dft", "known_error": "In our tests on 74 crystals, 83 quadrupole couplings of various elements lay typically 10% from the measured ones, and within 25% four times in five, though small ones can be far off."}, "notes": ["The gradients are for atoms at rest. Vzz is the tensor's principal value of largest size. A coupling is the size of eQVzz/h, for the isotope's tabulated quadrupole moment Q (Stone, IAEA, INDC(NDS)-0833, 2021). A site's number counts its element's sites in the structure's order.", "Our tests had no ²H, and no ¹⁴N in a molecule. Where water or a CH₃, NH₃ or NH₄ group turns, a measured coupling is an average, and can be far smaller.", "The remaining notes are on the crystal's structure and ground state.", "The gap in r²SCAN+rVV10 is typically 20 to 30% too narrow, by our tests."], "caution": "Some of these results are doubtful; see the notes after them.", "values": {"sites": {"Zr1": {"Vzz_1e21_V_per_m2": -9.01, "asymmetry": 0.9, "isotope": "91Zr", "quadrupole_coupling_size_MHz": 38.3, "highest_NQR_line_MHz": 10.3}, "Zr2": {"Vzz_1e21_V_per_m2": 6.69, "asymmetry": 0.71, "isotope": "91Zr", "quadrupole_coupling_size_MHz": 28.5, "highest_NQR_line_MHz": 7.9}, "N1": {"Vzz_1e21_V_per_m2": -5.18, "asymmetry": 0.08, "Vzz_axis": "at 67° to the line to its nearest atom, an H", "isotope": "14N", "quadrupole_coupling_size_MHz": 2.56, "highest_NQR_line_MHz": 1.97}, "N2": {"Vzz_1e21_V_per_m2": -5.1, "asymmetry": 0.15, "Vzz_axis": "at 66° to the line to its nearest atom, an H", "isotope": "14N", "quadrupole_coupling_size_MHz": 2.52, "highest_NQR_line_MHz": 1.99}, "H1": {"Vzz_1e21_V_per_m2": 3.32, "asymmetry": 0.07, "isotope": "2H", "quadrupole_coupling_size_MHz": 0.229, "highest_NQR_line_MHz": 0.176}, "H2": {"Vzz_1e21_V_per_m2": 3.47, "asymmetry": 0.05, "isotope": "2H", "quadrupole_coupling_size_MHz": 0.24, "highest_NQR_line_MHz": 0.183}, "H3": {"Vzz_1e21_V_per_m2": 3.28, "asymmetry": 0.08, "isotope": "2H", "quadrupole_coupling_size_MHz": 0.227, "highest_NQR_line_MHz": 0.174}, "H4": {"Vzz_1e21_V_per_m2": 3.47, "asymmetry": 0.07, "isotope": "2H", "quadrupole_coupling_size_MHz": 0.24, "highest_NQR_line_MHz": 0.184}, "H5": {"Vzz_1e21_V_per_m2": 3.43, "asymmetry": 0.07, "isotope": "2H", "quadrupole_coupling_size_MHz": 0.237, "highest_NQR_line_MHz": 0.182}, "H6": {"Vzz_1e21_V_per_m2": 3.56, "asymmetry": 0.06, "isotope": "2H", "quadrupole_coupling_size_MHz": 0.246, "highest_NQR_line_MHz": 0.188}, "F1": {"Vzz_1e21_V_per_m2": 9.26, "asymmetry": 0.42}, "F2": {"Vzz_1e21_V_per_m2": 8.51, "asymmetry": 0.32}, "F3": {"Vzz_1e21_V_per_m2": 8.63, "asymmetry": 0.21}, "F4": {"Vzz_1e21_V_per_m2": 4.98, "asymmetry": 0.66}, "F5": {"Vzz_1e21_V_per_m2": 4.21, "asymmetry": 0.87}, "F6": {"Vzz_1e21_V_per_m2": 5.58, "asymmetry": 0.76}, "F7": {"Vzz_1e21_V_per_m2": 7.62, "asymmetry": 0.89}, "F8": {"Vzz_1e21_V_per_m2": 5.97, "asymmetry": 0.51}}}, "structure": {"cell": {"a": 5.957, "b": 7.935, "c": 8.532, "alpha": 106.66, "beta": 104.86, "gamma": 106.31}, "sites": [["Zr", "2i", 0.2171, 0.2888, 0.3714], ["Zr", "2i", 0.2412, 0.7856, 0.3365], ["N", "2i", 0.17, 0.3559, 0.8722], ["N", "2i", 0.2009, 0.8551, 0.821], ["H", "2i", 0.1917, 0.29, 0.9585], ["H", "2i", 0.2142, 0.8865, 0.948], ["H", "2i", 0.2169, 0.4961, 0.9448], ["H", "2i", 0.3008, 0.7722, 0.796], ["H", "2i", 0.2944, 0.3458, 0.8109], ["H", "2i", 0.2919, 0.9774, 0.8097], ["F", "2i", 0.01, 0.7053, 0.4751], ["F", "2i", 0.0912, 0.9949, 0.342], ["F", "2i", 0.1418, 0.4835, 0.2624], ["F", "2i", 0.2485, 0.1699, 0.1448], ["F", "2i", 0.2889, 0.7434, 0.1099], ["F", "2i", 0.3936, 0.5733, 0.5839], ["F", "2i", 0.4239, 0.2676, 0.6053], ["F", "2i", 0.453, 0.951, 0.6108]], "relaxed_in": "r²SCAN+rVV10", "starting_structure": "a calculated one from the Materials Project"}, "ground_state": {"method": "r²SCAN+rVV10", "program": "dft", "energy_above_hull_meV_per_atom": 0, "magnetic_order": "none"}, "notes_on_the_results": {"notes": ["By Löwdin's projections, N1's p orbital along the axis of Vzz holds 1.64 electrons, and the two across it 1.35 each on average; N2's p orbital along the axis of Vzz holds 1.63 electrons, and the two across it 1.35 each on average. These counts move charge from anions to cations, so they compare only between sites with like neighbours, and to about 0.03 electron. In our tests such counts followed large changes of a gradient, but not always those of about 10%.", "Where the asymmetry is near 1, Vzz's sign and axis say little."]}, "run_times": {"this_property": ["r²SCAN+rVV10 single point with electric field gradients (36 atoms, 120 k-points): 19 s on 16 vCPUs (AMD EPYC).", "r²SCAN+rVV10 single point (36 atoms, 120 k-points): 29 s on 16 vCPUs (AMD EPYC).", "Together these used 13 vCPU-minutes."]}}